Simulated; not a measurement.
{"subject": "A step of wet etching: the Ti–N bond of Ti(OH)₃–NHTi(OH)₃, attacked in water by acetic acid, with 3 further water molecules", "context": "The cluster is a free molecule that stands for one site of the oxidised surface of a nitride of Ti, with no lattice to hold it. A metal starts with at most four neighbours here, fewer than it has in many solids, and so may react far more easily than its film. Its levels include its uptake of water, which is taken to be fast, so they aren't like for like with a nonmetal's. It can take up only the case's own few waters, which it shares with any second metal, so it may still have too few. The etchant is met in etchants and developers with acetic acid. Clusters and etchants are crossed systematically, so this needn't be a workable etch, and one step's rate isn't a film's etch rate.", "cluster_smiles": "[OH][Ti]([OH])([OH])[NH:2][Ti:1]([OH])([OH])[OH]", "etchant_smiles": "[OH:3]C(C)=O", "numbered_atoms": "1 is the centre, 2 leaves it, and 3 or an atom like it attacks. Protons on N, O, S and halogens are free to move, so the names are of the starting forms.", "total_charge": 0, "method": {"search": "A learned potential (OrbMol-v2), with a correction for the solvent that we fitted to DFT, searched at random for the complexes, intermediates and saddles, with protons passing directly or by way of the other molecules. It kept only paths on which the named etchant breaks the named bond, though a water may bind the centre too, and which leave the cluster's other bonds whole. So an attack by another of the molecules, on another bond or on a capping group may be faster. It also left out structures with a further bridge to a metal, which can be much lower. Most of that search ran on a quicker network that we taught to copy the potential, which then refined the lowest. A second search tried more of the waters on each metal, and other ways of sharing them and their protons, at the minima and saddles of the likelier paths, and a third did so again at those that then seemed to decide the barrier. DFT converged those that seemed clearly lower, and ωB97M-V chose among them. B3LYP-D4 binds each of a metal's ligands about 10 kJ/mol more weakly than ωB97M-V. That, and its liking for H₃O⁺, were then allowed for in choosing those forms, the paths and the side wells. All structures are closed shells, so no path by way of radicals, or of the solid's own electrons and holes, was searched.", "structures_and_vibrations": "B3LYP-D4 in PySCF, in a C-PCM continuum of water with SMD's radii (but at least 2 Å for metals), then converged the lowest candidates, followed each saddle downhill to both its ends by relaxations in short steps, and gave the vibrations, by differences of its forces. Its basis is def2-SVP on H to F, and def2-TZVP on heavier atoms without the main groups' f functions, with diffuse functions on N, chalcogens and halogens. Every structure, vibration and energy here is from DFT or beyond. ", "energies": "Final energies are single points by PySCF, in the def2-TZVPD basis with density fitting, in SMD's continuum of water at 25 °C, with SMD18's radii for Br and I and at least 2 Å for each metal. Elements past Kr have def2's scalar-relativistic core potentials, and there is no other relativity, no spin–orbit coupling and no counterpoise correction. The second continuum is C-PCM, with 1.2 times the van der Waals radii (1.32 Å for H, and at least 2.4 Å for metals) and no surface tensions. The values in a vacuum are on the same structures. There most ions with two or more negative charges don't bind their last electrons, which only the basis holds in. CCSD(T) is a composite estimate of its basis limit in a vacuum, with ωB97M-V's solvation energy added: Hartree–Fock in quadruple zeta, MP2's correlation extrapolated from triple and quadruple zeta (both by PySCF), and Psi4's DLPNO-CCSD(T) less its local MP2 in triple zeta, with its normal cut-offs, but for a tight one on pairs and looser ones on triples. The bases are jun-cc-pV(n+d)Z for H, B to F and Al to Cl, cc-pwCVnZ for the d block, and aug-cc-pwCVnZ less its highest diffuse shell for the heavier p block, with core potentials from Cu on. The d block's outer cores and the heavier p block's d shells are correlated, and other cores are frozen. On 14 small reactions of ours, the local approximation was 0.014 eV (0.6% of their mean size) from canonical CCSD(T) on average, and at most 0.04 eV (3%), and bound every complex a little too weakly.", "charges_and_bond_orders": "Charges, Wiberg's bond orders (both in intrinsic atomic orbitals) and frontier levels are ωB97M-V's in SMD. Atoms are numbered by their lines in that point's own structure, and angles are in degrees.", "free_energies": "A free energy adds to each method's energy the zero-point and thermal terms of a rigid rotor and harmonic oscillator, with Grimme's free-rotor entropy for soft modes, at 1 mol/L. Each state is the lowest arrangement that was found for it, with no symmetry number or entropy of conformers, so values are for one bond. Changes of conformer and of hydrogen bonds, the moves of protons away from an intermediate's centre or within the reactants' and products' complexes, and a metal's uptake of water are all taken to be fast.", "barriers_and_rates": "The barrier is the largest rise in free energy along the path, from the separate reactants, their complex, or any intermediate that is reached before that rise's top. B3LYP-D4, with estimated thermal terms, judges which minima off the path are so reached. But where such a minimum seemed deep enough to raise the barrier, and its way in lay within about 30 kJ/mol of that top, ωB97M-V at 25 °C settles it for all methods. Every method's barrier is along the path that is lowest by ωB97M-V, which needn't be its own lowest. Rates are Eyring's, with no tunnelling or recrossing. The continuum is that of pure water at 25 °C at every temperature, which is a rough stand-in for a hot or concentrated bath, and its own entropy is counted in the energy. Bringing molecules together costs a gas's entropy here, so a barrier from the separate reactants probably grows too fast with temperature, by roughly 15 kJ/mol in 100 K, and these rates give no reliable activation energy."}, "known_errors": "These calculations missed their check against measurements, in every method. On 31 measured rates of molecules in water, ωB97M-V's barriers are 13 kJ/mol (17%) off on average, which is over a hundredfold in rate. It orders 49 of 53 clearly different pairs of molecules' rates rightly, but its differences are about as far off as the measured ones are large. Against 19 etch rates of Si, Ge and their compounds, each taken as one site's barrier, it's 27 kJ/mol (30%) off, and orders only 16 of 21 clear pairs rightly, so it doesn't predict selectivities. Its 22 activation energies are 30 kJ/mol (51%) too low on average. No molecule tested an oxidation, fluoride's attack on Si, or any bond of Si or Ge but Si–O, and nothing tested HfO₂, ZrO₂, a low-k film or any III–V compound but AlN. For metals, ωB97M-V's barriers are 15 kJ/mol (29%) too low on average for eight exchanges on dissolved Al and Ga. Against nine etch rates of metals' oxides they are 44 (54%) too low, and order only 8 of 14 clear pairs rightly. In our own tests, three new searches in place of the one, with an earlier and less thorough way of following them up, moved 102 barriers by 4 kJ/mol (6%) on average, 13 of them by over 10, and by at most 26. Converging and vibrating the structures again in a triple-zeta basis on every atom moved 21 smaller cases' barriers by 1.2 kJ/mol (1.4%) on average, and by at most 4. The forces leave out the grid's response. Adding it, on a finer grid, moved 34 structures' free energies by 0.3 kJ/mol on average (0.4% of a typical barrier), and by at most 3.", "separate_reactants": {"about": "The zero of every level is the cluster alone at 1 mol/L, and the etchant together with its waters at 1 mol/L, each in the continuum. The cluster's form has NH₂(Ti)(Ti) and O(Ti) in place of the named form's NH(Ti)(Ti) and OH(Ti), since none was found that is clearly lower by ωB97M-V. Its metal has taken up no more water there, so the other levels include any that it then binds.", "cluster": {"centre": "Ti6", "centre's_charge": 1.41, "centre's_neighbours": [{"atoms": "Ti6–N5", "group": "NH₂(Ti), which leaves", "length_ang": 2.113, "bond_order": 0.47, "charge": -0.95, "hydrogen_bonds_accepted": 0}, {"atoms": "Ti6–O7", "group": "OH", "length_ang": 1.856, "bond_order": 0.87, "charge": -0.85, "hydrogen_bonds_accepted": 0, "angle_from_the_leaving_atom": 108}, {"atoms": "Ti6–O8", "group": "O", "length_ang": 1.656, "bond_order": 1.83, "charge": -0.77, "hydrogen_bonds_accepted": 0, "angle_from_the_leaving_atom": 107}, {"atoms": "Ti6–O9", "group": "OH", "length_ang": 1.886, "bond_order": 0.77, "charge": -0.84, "hydrogen_bonds_accepted": 1, "angle_from_the_leaving_atom": 105}], "highest_filled_eV": -11.114, "lowest_empty_eV": 0.473}, "etchant_with_its_waters": {"molecules": "C₂H₄O₂ + 3 H₂O", "highest_filled_eV": -10.681}}, "mechanism": "binding first: the metal takes a new group, beside its waters or in place of one, and the bond breaks afterwards", "lowest_path_found": [{"point": "the reactants' complex", "molecules": "Ti₂H₁₄NO₉⁺ + C₂H₃O₂⁻", "free_energy_at_25_C_kJ_per_mol": {"ωB97M-V": -42.7, "PBE0-D3(BJ)": -26.0, "r²SCAN-D4": -44.4, "LC-ωPBE-D3(BJ)": -37.7, "ωB97M-V in C-PCM": -43.7}, "energy_without_thermal_terms_by_ωB97M-V_kJ_per_mol": -121.9, "centre": "Ti6", "centre's_charge": 1.39, "centre's_neighbours": [{"atoms": "Ti6–N5", "group": "NH₂(Ti), which leaves", "length_ang": 2.118, "bond_order": 0.51, "charge": -0.93, "hydrogen_bonds_accepted": 0}, {"atoms": "Ti6–O7", "group": "O", "length_ang": 1.645, "bond_order": 1.93, "charge": -0.69, "hydrogen_bonds_accepted": 0, "angle_from_the_leaving_atom": 106}, {"atoms": "Ti6–O8", "group": "OH", "length_ang": 1.911, "bond_order": 0.74, "charge": -0.83, "hydrogen_bonds_accepted": 1, "angle_from_the_leaving_atom": 90}, {"atoms": "Ti6–O9", "group": "OH₂", "length_ang": 2.169, "bond_order": 0.31, "charge": -0.72, "hydrogen_bonds_accepted": 0, "angle_from_the_leaving_atom": 84}, {"atoms": "Ti6–O15", "group": "OH₂", "length_ang": 2.089, "bond_order": 0.38, "charge": -0.73, "hydrogen_bonds_accepted": 0, "angle_from_the_leaving_atom": 146}]}, {"point": "saddle 1", "what": "Between the two ends of its descents, Ti6–O10 forms.", "unstable_mode_per_cm": "65i", "that_mode_mostly_changes": ["Ti6–O10"], "free_energy_at_25_C_kJ_per_mol": {"ωB97M-V": -17.1, "PBE0-D3(BJ)": -9.7, "r²SCAN-D4": -24.6, "LC-ωPBE-D3(BJ)": -13.6, "ωB97M-V in C-PCM": -16.4}, "energy_without_thermal_terms_by_ωB97M-V_kJ_per_mol": -101.8, "centre": "Ti6", "centre's_charge": 1.4, "centre's_neighbours": [{"atoms": "Ti6–N5", "group": "NH₂(Ti), which leaves", "length_ang": 2.155, "bond_order": 0.46, "charge": -0.92, "hydrogen_bonds_accepted": 0}, {"atoms": "Ti6–O7", "group": "O", "length_ang": 1.656, "bond_order": 1.84, "charge": -0.68, "hydrogen_bonds_accepted": 1, "angle_from_the_leaving_atom": 95}, {"atoms": "Ti6–O8", "group": "OH", "length_ang": 1.861, "bond_order": 0.89, "charge": -0.84, "hydrogen_bonds_accepted": 0, "angle_from_the_leaving_atom": 94}, {"atoms": "Ti6–O9", "group": "OH₂", "length_ang": 2.106, "bond_order": 0.36, "charge": -0.74, "hydrogen_bonds_accepted": 0, "angle_from_the_leaving_atom": 86}, {"atoms": "Ti6–O10", "group": "O(C)", "length_ang": 3.103, "bond_order": 0.04, "charge": -0.68, "hydrogen_bonds_accepted": 1, "angle_from_the_leaving_atom": 79}, {"atoms": "Ti6–O15", "group": "OH₂", "length_ang": 2.137, "bond_order": 0.34, "charge": -0.72, "hydrogen_bonds_accepted": 0, "angle_from_the_leaving_atom": 161}]}, {"point": "intermediate 1", "what": "an intermediate with the bond whole, and a new group other than water on the metal", "molecules": "Ti₂C₂H₁₅NO₁₀ + H₂O", "free_energy_at_25_C_kJ_per_mol": {"ωB97M-V": -47.2, "PBE0-D3(BJ)": -32.0, "r²SCAN-D4": -44.0, "LC-ωPBE-D3(BJ)": -44.1, "ωB97M-V in C-PCM": -52.0}, "energy_without_thermal_terms_by_ωB97M-V_kJ_per_mol": -131.5, "centre": "Ti6", "centre's_charge": 1.39, "centre's_neighbours": [{"atoms": "Ti6–N5", "group": "NH₂(Ti), which leaves", "length_ang": 2.119, "bond_order": 0.49, "charge": -0.94, "hydrogen_bonds_accepted": 0}, {"atoms": "Ti6–O7", "group": "O", "length_ang": 1.65, "bond_order": 1.91, "charge": -0.71, "hydrogen_bonds_accepted": 0, "angle_from_the_leaving_atom": 109}, {"atoms": "Ti6–O8", "group": "OH₂", "length_ang": 2.185, "bond_order": 0.29, "charge": -0.73, "hydrogen_bonds_accepted": 0, "angle_from_the_leaving_atom": 78}, {"atoms": "Ti6–O9", "group": "OH", "length_ang": 1.903, "bond_order": 0.76, "charge": -0.82, "hydrogen_bonds_accepted": 1, "angle_from_the_leaving_atom": 92}, {"atoms": "Ti6–O10", "group": "O(C)", "length_ang": 2.015, "bond_order": 0.47, "charge": -0.64, "hydrogen_bonds_accepted": 0, "angle_from_the_leaving_atom": 141}]}, {"point": "held point 1", "what": "No lower saddle was found for this part, in which Ti6–N5 breaks. In its place this is the structure relaxed with N5–Ti6 held apart, from which DFT falls to the bonded side when it's let go.", "force_left_on_that_bond_eV_per_ang": 0.03, "free_energy_at_25_C_kJ_per_mol": {"ωB97M-V": -28.7, "PBE0-D3(BJ)": -21.0, "r²SCAN-D4": -34.3, "LC-ωPBE-D3(BJ)": -23.9, "ωB97M-V in C-PCM": -36.9}, "energy_without_thermal_terms_by_ωB97M-V_kJ_per_mol": -99.6, "centre": "Ti6", "centre's_charge": 1.4, "centre's_neighbours": [{"atoms": "Ti6–N5", "group": "NH₂(Ti), which leaves", "length_ang": 3.689, "bond_order": 0, "charge": -0.9, "hydrogen_bonds_accepted": 0}, {"atoms": "Ti6–O7", "group": "O", "length_ang": 1.644, "bond_order": 1.93, "charge": -0.69, "hydrogen_bonds_accepted": 0, "angle_from_the_leaving_atom": 168}, {"atoms": "Ti6–O9", "group": "OH₂", "length_ang": 2.103, "bond_order": 0.36, "charge": -0.74, "hydrogen_bonds_accepted": 0, "angle_from_the_leaving_atom": 66}, {"atoms": "Ti6–O13", "group": "O(C)", "length_ang": 2.004, "bond_order": 0.49, "charge": -0.63, "hydrogen_bonds_accepted": 0, "angle_from_the_leaving_atom": 68}, {"atoms": "Ti6–O14", "group": "OH", "length_ang": 1.891, "bond_order": 0.78, "charge": -0.82, "hydrogen_bonds_accepted": 1, "angle_from_the_leaving_atom": 79}, {"atoms": "Ti6–O16", "group": "OH₂", "length_ang": 2.104, "bond_order": 0.36, "charge": -0.72, "hydrogen_bonds_accepted": 0, "angle_from_the_leaving_atom": 89}]}, {"point": "the products' complex", "molecules": "TiC₂H₇O₆⁻ + TiH₁₀NO₅⁺", "free_energy_at_25_C_kJ_per_mol": {"ωB97M-V": -99.9, "PBE0-D3(BJ)": -80.5, "r²SCAN-D4": -103.6, "LC-ωPBE-D3(BJ)": -92.3, "ωB97M-V in C-PCM": -112.1}, "energy_without_thermal_terms_by_ωB97M-V_kJ_per_mol": -170.9, "centre": "Ti6", "centre's_charge": 1.39, "centre's_neighbours": [{"atoms": "Ti6–N5", "group": "NH₃(Ti), which leaves", "length_ang": 5.873, "bond_order": 0, "charge": -0.79, "hydrogen_bonds_accepted": 0}, {"atoms": "Ti6–O8", "group": "O", "length_ang": 1.651, "bond_order": 1.89, "charge": -0.72, "hydrogen_bonds_accepted": 0}, {"atoms": "Ti6–O9", "group": "OH", "length_ang": 1.945, "bond_order": 0.64, "charge": -0.82, "hydrogen_bonds_accepted": 2}, {"atoms": "Ti6–O13", "group": "O(C)", "length_ang": 2.05, "bond_order": 0.43, "charge": -0.65, "hydrogen_bonds_accepted": 0}, {"atoms": "Ti6–O15", "group": "OH", "length_ang": 1.908, "bond_order": 0.7, "charge": -0.83, "hydrogen_bonds_accepted": 1}, {"atoms": "Ti6–O16", "group": "OH₂", "length_ang": 2.244, "bond_order": 0.25, "charge": -0.71, "hydrogen_bonds_accepted": 0}]}], "barrier": {"at_25_C_kJ_per_mol": {"ωB97M-V": 25.6, "PBE0-D3(BJ)": 16.2, "r²SCAN-D4": 19.8, "LC-ωPBE-D3(BJ)": 24.2, "ωB97M-V in C-PCM": 27.4}, "range_over_the_methods_kJ_per_mol": 11.2, "that_range_as_percent_of_ωB97M-V's_barrier": 44, "by_ωB97M-V_it_runs": "from the reactants' complex to saddle 1", "its_parts_by_ωB97M-V_kJ_per_mol": {"energy_in_a_vacuum": -26.7, "the_continuum": 46.9, "zero_point_energy": 1.7, "thermal_enthalpy": -3.6, "minus_T_times_entropy": 7.3}, "the_same_rise_by_the_structures'_B3LYP-D4_kJ_per_mol": 6.6}, "rates": [{"celsius": 25, "barrier_by_ωB97M-V_kJ_per_mol": 25.6, "log10_of_the_rate_per_second_with_1_mol_per_L_of_etchant": {"ωB97M-V": 8.3, "PBE0-D3(BJ)": 10.0, "r²SCAN-D4": 9.3, "LC-ωPBE-D3(BJ)": 8.6, "ωB97M-V in C-PCM": 8.0}}, {"celsius": 80, "barrier_by_ωB97M-V_kJ_per_mol": 26.8, "log10_of_the_rate_per_second_with_1_mol_per_L_of_etchant": {"ωB97M-V": 8.9, "PBE0-D3(BJ)": 10.3, "r²SCAN-D4": 9.8, "LC-ωPBE-D3(BJ)": 9.1, "ωB97M-V in C-PCM": 8.6}}], "net_reaction": {"about": "That bond's reaction with the neutral reagent, between separate molecules in the continuum with no explicit water, each at 1 mol/L but for water, which is pure. The form of [OH][Ti]([OH])([OH])[NH][Ti]([OH])([OH])[OH] that is used has NH₂(Ti)(Ti) and O(Ti) in place of the named form's NH(Ti)(Ti) and OH(Ti), since none was found that is clearly lower by ωB97M-V. The form of [NH2][Ti]([OH])([OH])[OH] that is used has NH₃(Ti) and O(Ti) in place of the named form's NH₂(Ti) and OH(Ti), since none was found that is clearly lower by ωB97M-V. Against eight measured equilibria, ωB97M-V's net reactions are 28 kJ/mol (109%) too favourable for the four in which HF replaces a borate's OH, and 6 (47%) off on average for the rest.", "smiles": "CC(=O)O + [OH][Ti]([OH])([OH])[NH][Ti]([OH])([OH])[OH] >> CC(=O)[O][Ti]([OH])([OH])[OH] + [NH2][Ti]([OH])([OH])[OH]", "free_energy_at_25_C_kJ_per_mol": {"ωB97M-V": -66.1, "PBE0-D3(BJ)": -62.6, "r²SCAN-D4": -67.7, "LC-ωPBE-D3(BJ)": -64.7, "CCSD(T)": -61.9, "ωB97M-V in C-PCM": -71.0}, "energy_without_thermal_terms_by_ωB97M-V_kJ_per_mol": -54.9}, "other_saddles_or_held_points": {"about": "These are the structures' own B3LYP-D4 energies, with no thermal terms, above the reactants' complex. None is on the paths above.", "list": [{"between": ["the reactants' complex", "an intermediate with the bond whole, and a new group other than water on the metal"], "is_a_saddle": true, "energy_kJ_per_mol": 40.0, "changing_bonds_ang": ["Ti–O 3.37"]}, {"between": ["intermediate 1", "an intermediate with the bond whole, and a new group other than water on the metal"], "is_a_saddle": true, "energy_kJ_per_mol": 43.6, "changing_bonds_ang": ["O–H 2.45"]}]}, "starts_in_the_search": 9882, "series": ["M(OH)₃–NHM(OH)₃, in which what changes is the element M", "Ti(OH)₂–NHTi(OH)₃, with OH or OOH on the centre, in which what changes is the number of OOH groups on the centre", "Ti(OH)₃–NHTi(OH)₃ with each etchant"], "structures_ang": {"the separate cluster": ["O -1.784 1.946 2.010", "Ti -0.697 1.406 0.672", "O -1.638 1.159 -0.832", "O 0.791 2.394 0.496", "N 0.000 -0.473 1.007", "Ti 0.756 -1.476 -0.692", "O 0.204 -3.247 -0.620", "O 2.405 -1.331 -0.642", "O 0.018 -0.562 -2.168", "H -1.512 2.512 2.752", "H -1.165 0.615 -1.519", "H 1.281 2.616 -0.314", "H 0.718 -0.446 1.741", "H 0.811 -3.989 -0.480", "H -0.771 -1.042 1.382", "H 0.583 -0.082 -2.792"], "the reactants' complex": ["O 1.357 -1.542 1.433", "Ti 1.766 -0.816 -0.197", "O 0.742 0.711 -0.029", "O 3.511 -0.254 0.064", "N 0.143 -1.807 -1.175", "Ti -1.408 -0.405 -1.508", "O -2.612 -1.237 -2.258", "O -0.392 0.363 -2.933", "O -1.917 -0.837 0.556", "O -2.105 2.535 1.339", "C -1.454 2.022 2.293", "C -1.351 2.773 3.602", "O -0.863 0.896 2.210", "O 2.795 -2.725 -0.815", "O -2.246 1.427 -0.951", "O 2.060 -0.229 -2.294", "H 0.463 -1.569 1.809", "H 0.225 0.841 0.800", "H 4.279 -0.433 -0.499", "H -0.169 -2.593 -0.598", "H -1.759 -1.730 0.899", "H -0.660 0.181 -3.847", "H -1.529 -0.191 1.226", "H 0.412 -2.218 -2.074", "H -0.290 2.981 3.814", "H -1.913 3.715 3.578", "H -1.725 2.135 4.418", "H 3.724 -2.660 -1.087", "H 2.376 -3.336 -1.442", "H -3.154 1.588 -1.250", "H -2.166 1.830 -0.003", "H 1.178 0.071 -2.678", "H 2.677 0.511 -2.401"], "saddle 1": ["O -0.159 -3.390 -1.058", "Ti 1.404 -2.156 -0.054", "O 2.489 -0.927 0.697", "O 2.604 -3.268 -0.850", "N 0.453 -0.710 -1.172", "Ti -1.555 -0.143 -0.634", "O -2.220 -1.626 -0.948", "O -1.775 0.941 -2.131", "O -0.883 -0.198 1.361", "O -0.021 2.464 0.059", "C 1.088 2.174 0.587", "C 2.358 2.781 0.034", "O 1.195 1.331 1.540", "O 0.432 -2.609 1.467", "O -3.189 0.806 0.365", "O -2.176 2.865 1.611", "H -1.020 -2.896 -1.075", "H 2.162 -0.077 1.089", "H 2.414 -4.173 -1.145", "H 0.351 -1.045 -2.136", "H 0.030 -3.637 -1.977", "H -2.154 0.579 -2.946", "H -0.103 0.435 1.534", "H 1.032 0.131 -1.234", "H 3.114 2.900 0.821", "H 2.761 2.082 -0.719", "H 2.159 3.741 -0.461", "H -0.144 -3.390 1.441", "H -0.547 -1.094 1.605", "H -3.903 1.104 -0.221", "H -2.905 1.611 0.905", "H -1.965 2.659 2.534", "H -1.326 2.732 1.110"], "intermediate 1": ["O 1.470 1.134 3.441", "Ti 0.506 0.273 2.086", "O 1.065 -1.295 2.066", "O -0.501 2.615 1.969", "N 1.638 0.941 0.426", "Ti 1.363 0.125 -1.510", "O 2.739 0.372 -2.386", "O 2.023 -1.622 -0.378", "O 0.198 1.545 -2.009", "O 0.278 -1.270 -2.478", "C -0.723 -2.001 -2.122", "C -1.214 -2.983 -3.157", "O -1.267 -1.927 -1.002", "O -1.766 2.276 -0.431", "O -1.159 -0.019 0.809", "O -1.167 0.094 3.542", "H 2.143 0.639 3.933", "H -1.133 -0.753 0.127", "H 0.203 3.281 1.952", "H 2.619 0.798 0.688", "H 1.524 1.956 0.352", "H 1.675 -1.657 0.558", "H 0.517 2.209 -2.639", "H -2.585 2.512 -0.890", "H -2.070 -3.560 -2.787", "H -1.497 -2.436 -4.070", "H -0.392 -3.664 -3.428", "H -1.074 2.079 -1.129", "H 1.866 -2.494 -0.773", "H -0.984 2.721 1.119", "H -1.543 0.775 0.355", "H -1.850 -0.557 3.310", "H -0.901 -0.108 4.454"], "held point 1": ["O 1.135 1.718 1.977", "Ti 0.092 0.168 2.364", "O -1.724 2.789 0.020", "O 1.538 -0.986 2.091", "N -0.970 -0.629 1.016", "Ti 1.407 0.394 -1.612", "O 2.427 0.525 -2.895", "O -0.366 -0.232 4.095", "O 2.032 -1.281 -0.506", "O 0.328 -2.928 -1.614", "C -0.331 -2.086 -2.260", "C -1.575 -2.478 -3.013", "O -0.012 -0.836 -2.310", "O 0.251 1.890 -1.569", "O -1.512 1.665 2.392", "O 2.562 1.354 -0.138", "H 0.713 2.590 1.937", "H -1.003 2.424 -0.565", "H 1.706 -1.765 2.642", "H -1.824 -0.234 0.627", "H -0.685 -1.463 0.504", "H -2.552 2.578 -0.437", "H 1.901 -1.213 0.484", "H 1.483 -2.059 -0.821", "H -1.712 -3.566 -3.017", "H -2.442 -2.001 -2.528", "H -1.525 -2.096 -4.044", "H 0.404 2.604 -2.207", "H -1.145 -0.749 4.355", "H -2.377 1.348 2.695", "H -1.659 2.103 1.498", "H 3.390 0.918 0.119", "H 2.044 1.532 0.721"], "the products' complex": ["O -0.446 0.846 -1.031", "Ti 1.381 0.543 -2.187", "O 3.163 0.383 -2.661", "O 0.775 1.487 -3.640", "N 1.761 2.507 -1.199", "Ti -1.005 -2.204 0.955", "O 0.678 -1.106 -2.536", "O -1.686 -3.707 1.029", "O -1.418 -1.583 -0.840", "O -0.737 0.601 1.704", "C -1.925 0.300 1.951", "C -2.911 1.310 2.475", "O -2.369 -0.897 1.754", "O 2.068 -0.135 -0.230", "O 0.878 -2.261 0.654", "O -0.361 -2.239 3.105", "H -0.964 -0.012 -1.027", "H 3.521 0.928 -3.379", "H 1.044 2.384 -3.891", "H 2.465 3.049 -1.708", "H -0.071 -1.479 -2.008", "H 3.027 -0.256 -0.173", "H -2.257 -1.853 -1.241", "H 2.109 2.390 -0.244", "H -3.417 0.912 3.367", "H -2.417 2.261 2.712", "H -3.684 1.479 1.708", "H 1.643 -0.988 0.112", "H 0.922 3.089 -1.143", "H -0.364 1.031 -0.071", "H 1.368 -3.095 0.605", "H -1.075 -2.117 3.751", "H 0.306 -1.570 3.329"]}, "run_times": ["search by a learned potential (OrbMol-v2) plus a model of solvation (33 atoms): 1,435 s on 32 vCPUs (Intel Xeon).", "convergence of saddles, with the descents to their ends, by B3LYP-D4 in C-PCM water, in PySCF, 10 runs (33 atoms): 694 to 6,498 s each on 16 vCPUs (AMD EPYC, Intel Xeon).", "relaxation of the lowest candidates by B3LYP-D4 in C-PCM water, in PySCF, 6 runs (33 atoms): 218 to 1,202 s each on 16 vCPUs (AMD EPYC, Intel Xeon).", "search by a learned potential (OrbMol-v2) plus a model of solvation, 10 runs (10 to 33 atoms): 38 to 1,958 s each on 16 vCPUs (AMD EPYC, Intel Xeon).", "vibrations by B3LYP-D4 in C-PCM water, in PySCF, 6 runs (33 atoms): 1,456 to 2,332 s each on 32 vCPUs (AMD EPYC, Intel Xeon).", "def2-TZVPD single points in PySCF, in four functionals in SMD water, and in ωB97M-V also in C-PCM and a vacuum, 11 runs (33 atoms): 1,530 to 2,270 s each on 8 vCPUs (AMD EPYC, Intel Xeon).", "relaxation of the lowest candidates by B3LYP-D4 in C-PCM water, in PySCF, 2 runs (16 atoms): 279 to 288 s each on 8 vCPUs (AMD EPYC).", "vibrations by B3LYP-D4 in C-PCM water, in PySCF, 4 runs (14 to 17 atoms): 131 to 346 s each on 16 vCPUs (AMD EPYC).", "def2-TZVPD single points in PySCF, in four functionals in SMD water, and in ωB97M-V also in C-PCM and a vacuum, 6 runs (8 to 17 atoms): 44 to 604 s each on 4 vCPUs (AMD EPYC).", "relaxation of the lowest candidates by B3LYP-D4 in C-PCM water, in PySCF, 4 runs (8 to 17 atoms): 30 to 272 s each on 4 vCPUs (AMD EPYC).", "search by a learned potential (OrbMol-v2) plus a model of solvation, 2 runs (8 to 10 atoms): 22 to 238 s each on 4 vCPUs (AMD EPYC).", "vibrations by B3LYP-D4 in C-PCM water, in PySCF, 2 runs (8 to 10 atoms): 50 to 167 s each on 4 vCPUs (AMD EPYC, Intel Xeon)."]}